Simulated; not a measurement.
{"material": "amorphous Bi₅₈Ti₁₉Te₂₃ oxide", "family": "optical oxide films and glasses", "design": {"base": "Bi", "second": "Ti", "second_percent": 19, "third": "Te", "third_percent": 23, "fourth": null, "fourth_percent": 0}, "nominal_atomic_percent": {"Bi": 21.4, "O": 63.1, "Te": 8.49, "Ti": 7.01}, "method": "One cell of this glass, which learned potentials quenched from the melt and DFT then relaxed. One cell's values scatter about the glass's. Springs kept the hot anions from pairing. So fast a quench leaves more disorder than a real glass has, and the composition may really crystallise or unmix. VASP then calculated the cells in r²SCAN+rVV10 at one k-point, without spin. A cell counts as relaxed if no force is over 0.15 eV/Å. A learned potential proposes how the ions follow a strain or a field, and directions in which it slides are pinned. That can leave one cell's modulus a fifth too high. The moduli are Voigt's averages, an upper bound. Neighbours are counted within 1.32 times the cation's usual distance to its three nearest anions, and their means are over the cations. The mean bond length averages each kind of bond's median. The formation energy is from the elements' crystals and molecules, whose runs had their own cutoff and k-meshes, with no correction. The electrons' responses are plain r²SCAN's. The spectrum is of independent electrons on a finer mesh, with the empty bands raised by HSE06's shift. Tauc's line is fitted where α is 30,000 to 200,000 per cm, and no gap is given where it ends well below the cells' lowest transitions. The index is at 633 nm, from ε∞ in a finite field, with that spectrum's dispersion.", "check_against_measurements": {"summary": "Against measurements on dense films and bulk glasses of oxides and oxynitrides, this method's mean error, and its root-mean-square error in a change, were: density 1% low and 5% (45 cases); Young's modulus 18% low and 21% (29 cases); index 1% high and 3% (34 cases); dielectric constant κ 3% low and 37% (76 cases); Tauc gap 13% low and 23% (31 cases, and 1 with no value). Over amorphous materials of all sorts, they were 1% high and 2% for 50 bond lengths, and 1% high and 13% for 53 coordination numbers. No formation energy or thermal conductivity was compared.", "properties": {"density": {"bar": "met", "least_change_taken_as_resolved": "12%"}, "Young's modulus": {"bar": "missed, with an error in a change of 21% (23% among films), against a bar of 11% and 64% for predicting no change", "least_change_taken_as_resolved": "26%"}, "refractive index": {"bar": "missed, with an error in a change of 4.1% among films, against a bar of 3.5% and 19% for predicting no change", "least_change_taken_as_resolved": "7%"}, "dielectric constant κ": {"bar": "missed, with an error in a change of 37% (45% among films), against a bar of 15% and 90% for predicting no change", "least_change_taken_as_resolved": "57%"}, "Tauc gap": {"bar": "missed, with an error in a change of 23%, against a bar of 9% and 39% for predicting no change", "least_change_taken_as_resolved": "26%"}, "mean bond length": {"bar": "missed, with an error in a change of 2.7% among films, against a bar of 2% and 22% for predicting no change", "least_change_taken_as_resolved": "4%"}, "mean coordination number": {"bar": "missed, with an error in a change of 13% (15% among films), against a bar of 10% and 69% for predicting no change", "least_change_taken_as_resolved": "17%"}}}, "atoms_in_the_cell": {"Bi": 22, "O": 65, "Te": 9, "Ti": 7}, "density_g_per_cm3": 7.054, "youngs_modulus_gpa": 49.842, "mean_coordination": 5.053, "mean_bond_length_angstrom": 2.188, "formation_energy_ev_per_atom": -1.672, "bulk_modulus_gpa": 41.348, "shear_modulus_gpa": 19.183, "hse06_gap_between_levels_at_gamma_ev": 3.516, "failures": ["It gave no response to a field. The electrons didn't reach self-consistency."], "structure_from_the_learned_potential": {"cubic_cell_side_angstrom": 11.931, "positions_angstrom": {"Bi": [[3.362, 9.57, 10.673], [8.585, 1.498, 9.633], [9.523, 8.773, 10.197], [10.048, 8.197, 2.582], [3.422, 8.653, 2.342], [6.837, 0.848, 2.935], [6.67, 1.339, 6.434], [6.347, 9.869, 8.067], [1.098, 10.41, 7.406], [6.046, 3.254, 0.657], [7.561, 5.063, 3.289], [2.812, 0.257, 1.947], [1.912, 4.315, 8.776], [2.978, 3.394, 2.544], [1.292, 6.745, 5.563], [5.483, 3.613, 9.151], [2.868, 1.384, 5.766], [11.62, 2.675, 1.151], [9.434, 0.057, 0.791], [0.801, 6.777, 10.989], [10.321, 0.155, 4.069], [3.732, 7.378, 7.843]], "O": [[3.799, 8.244, 4.685], [4.724, 5.697, 4.134], [8.938, 1.241, 2.834], [8.198, 6.539, 10.7], [6.235, 8.46, 11.9], [7.643, 4.493, 5.339], [3.877, 5.19, 9.163], [7.245, 11.883, 7.858], [3.163, 2.338, 9.743], [10.085, 1.821, 5.547], [2.612, 11.732, 11.027], [4.088, 3.086, 4.699], [1.211, 6.447, 8.888], [9.856, 1.726, 11.47], [0.111, 5.922, 3.945], [10.769, 10.149, 2.304], [8.691, 8.483, 0.995], [1.104, 9.073, 10.948], [11.447, 4.254, 9.258], [5.368, 7.048, 6.573], [10.721, 7.04, 9.681], [3.814, 9.979, 0.72], [5.456, 8.146, 2.561], [5.067, 2.503, 7.352], [9.697, 4.708, 3.051], [11.376, 0.737, 1.778], [6.911, 10.746, 1.807], [0.061, 5.57, 6.702], [8.065, 3.686, 10.207], [8.217, 11.495, 4.705], [0.201, 8.609, 6.296], [7.911, 8.698, 3.422], [2.023, 4.73, 10.919], [11.527, 11.708, 6.514], [2.929, 5.111, 6.321], [6.461, 1.497, 10.239], [6.565, 5.083, 8.053], [4.053, 4.6, 0.929], [9.934, 9.46, 5.021], [4.714, 11.929, 5.681], [3.039, 7.196, 11.533], [8.101, 8.989, 6.619], [7.878, 4.645, 0.857], [5.325, 10.779, 9.847], [2.172, 11.074, 5.696], [3.586, 10.494, 3.409], [7.566, 8.588, 9.362], [5.947, 9.61, 5.17], [3.73, 9.519, 7.122], [10.927, 10.697, 11.427], [7.937, 11.322, 10.791], [6.559, 3.296, 2.755], [2.36, 1.364, 3.708], [5.031, 8.001, 9.36], [7.107, 1.318, 0.871], [4.353, 1.83, 1.836], [1.346, 0.564, 8.484], [9.43, 5.422, 7.637], [0.752, 2.471, 6.258], [11.543, 8.117, 0.896], [1.76, 2.25, 1.071], [7.98, 2.703, 7.639], [10.332, 9.577, 8.185], [0.088, 3.226, 3.273], [5.582, 5.784, 10.98]], "Te": [[0.238, 9.914, 0.66], [1.73, 1.248, 10.223], [5.603, 7.584, 4.695], [11.006, 4.34, 4.393], [6.156, 11.812, 11.266], [10.1, 8.46, 6.657], [8.981, 4.931, 11.277], [4.665, 4.573, 5.725], [11.251, 1.597, 7.044]], "Ti": [[7.979, 4.488, 7.154], [11.119, 5.717, 8.37], [7.882, 9.755, 4.935], [6.406, 7.37, 10.504], [3.931, 10.302, 5.393], [6.998, 8.989, 1.637], [3.715, 5.527, 11.297]]}}, "structure_relaxed_by_dft": {"cubic_cell_side_angstrom": 11.879, "positions_angstrom": {"Bi": [[3.367, 9.523, 10.612], [8.512, 1.464, 9.556], [9.46, 8.74, 10.197], [10.025, 8.152, 2.612], [3.421, 8.571, 2.328], [6.787, 0.859, 2.92], [6.626, 1.313, 6.367], [6.292, 9.785, 8.009], [1.116, 10.376, 7.404], [5.956, 3.219, 0.634], [7.492, 5.047, 3.23], [2.808, 0.209, 1.907], [1.893, 4.292, 8.701], [2.919, 3.342, 2.56], [1.306, 6.744, 5.491], [5.469, 3.599, 9.108], [2.871, 1.404, 5.772], [11.544, 2.672, 1.099], [9.352, 0.067, 0.788], [0.784, 6.755, 10.968], [10.312, 0.17, 4.023], [3.671, 7.293, 7.843]], "O": [[3.804, 8.206, 4.679], [4.723, 5.687, 4.124], [8.899, 1.268, 2.81], [8.182, 6.482, 10.66], [6.196, 8.399, 11.845], [7.577, 4.462, 5.305], [3.87, 5.207, 9.084], [7.21, 11.815, 7.825], [3.172, 2.334, 9.722], [10.053, 1.839, 5.531], [2.586, 11.688, 10.987], [4.061, 3.101, 4.678], [1.231, 6.447, 8.847], [9.819, 1.747, 11.422], [0.085, 5.903, 3.901], [10.719, 10.123, 2.299], [8.667, 8.409, 0.979], [1.085, 9.037, 10.904], [11.433, 4.248, 9.216], [5.343, 7.016, 6.565], [10.696, 7.015, 9.666], [3.816, 9.937, 0.732], [5.465, 8.072, 2.571], [5.024, 2.506, 7.281], [9.643, 4.724, 3.028], [11.32, 0.728, 1.777], [6.883, 10.682, 1.779], [0.096, 5.555, 6.671], [7.985, 3.66, 10.153], [8.164, 11.469, 4.672], [0.212, 8.6, 6.286], [7.902, 8.664, 3.405], [2.033, 4.708, 10.864], [11.49, 11.678, 6.491], [2.918, 5.135, 6.266], [6.388, 1.465, 10.179], [6.558, 5.082, 8.003], [4.04, 4.586, 0.948], [9.909, 9.429, 5.005], [4.719, 0.008, 5.669], [3.041, 7.17, 11.54], [8.089, 8.966, 6.615], [7.814, 4.619, 0.852], [5.284, 10.715, 9.808], [2.176, 11.049, 5.672], [3.566, 10.434, 3.396], [7.516, 8.501, 9.314], [5.946, 9.572, 5.17], [3.706, 9.486, 7.102], [10.856, 10.644, 11.372], [7.877, 11.256, 10.752], [6.505, 3.249, 2.743], [2.371, 1.364, 3.685], [4.988, 7.962, 9.35], [7.083, 1.284, 0.835], [4.349, 1.806, 1.804], [1.337, 0.603, 8.472], [9.411, 5.396, 7.6], [0.762, 2.478, 6.238], [11.528, 8.091, 0.924], [1.755, 2.205, 1.026], [7.926, 2.683, 7.614], [10.295, 9.555, 8.171], [0.072, 3.228, 3.241], [5.583, 5.693, 10.922]], "Te": [[0.23, 9.892, 0.651], [1.725, 1.274, 10.21], [5.6, 7.552, 4.712], [10.943, 4.334, 4.356], [6.106, 11.748, 11.227], [10.061, 8.447, 6.652], [8.924, 4.864, 11.234], [4.657, 4.57, 5.706], [11.208, 1.605, 7.02]], "Ti": [[7.955, 4.462, 7.107], [11.082, 5.714, 8.326], [7.868, 9.729, 4.91], [6.38, 7.3, 10.454], [3.907, 10.263, 5.376], [6.977, 8.926, 1.618], [3.705, 5.503, 11.261]]}}, "run_times": ["melt and quench on the learned potential PET-MAD-S 1.6 (with VASP's single points, to correct its pressure), 6 runs (100 to 103 atoms): 4,706 to 9,519 s each on 4 vCPUs (Intel Xeon).", "r²SCAN+rVV10 relaxation in VASP, 6 runs (100 to 103 atoms): 691 to 4,310 s each on 16 vCPUs (AMD EPYC, Intel Xeon).", "r²SCAN response to a field in VASP, with no result, 2 runs: 4,084 to 8,685 s each on 16 vCPUs (AMD EPYC).", "r²SCAN+rVV10 elastic constants in VASP, 6 runs (100 to 103 atoms): 1,438 to 1,791 s each on 16 vCPUs (AMD EPYC, Intel Xeon).", "HSE06 levels in VASP, 4 runs (100 to 103 atoms): 359 to 458 s each on 16 vCPUs (AMD EPYC, Intel Xeon).", "r²SCAN optical spectrum in VASP, 4 runs (100 to 103 atoms): 449 to 1,057 s each on 16 vCPUs (AMD EPYC, Intel Xeon).", "r²SCAN response to a field in VASP, 2 runs (100 to 103 atoms): 699 to 3,877 s each on 16 vCPUs (AMD EPYC, Intel Xeon).", "r²SCAN response to a field in VASP (again, by damped steps, as the Born charges had missed their sum rule) (100 atoms): 4,038 s on 16 vCPUs (AMD EPYC).", "r²SCAN+rVV10 force constants in VASP (100 atoms): 1,098 s on 16 vCPUs (Intel Xeon).", "r²SCAN response to a field in VASP (again, by damped steps, as the Born charges had missed their sum rule), with no result: 2,498 s on 16 vCPUs (AMD EPYC)."]}